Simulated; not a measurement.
{"material": "amorphous Ge₂₅Se₇₅", "nominal_atomic_percent": {"Ge": 25.0, "Se": 75.0}, "how_its_cells_were_made": "A learned potential (a NEP) cooled 6 melts of about 100 atoms (starting temperature 1200 K) at 0.7 K/ps, under 0.3 GPa, and another, PET-MAD, annealed them. VASP, in r²SCAN+rVV10 without spin, then relaxed each glass's atoms and volume at 0 K. The melts were cooled under a load, which was chosen to bring six trial glasses near their measured densities. So fast a quench leaves more disorder than a real glass has, and the composition may really crystallise or unmix.", "cell": "Number 6 of 6. One cell's values scatter about the glass's.", "atoms_in_the_cell": {"Ge": 25, "Se": 75}, "structure": {"method": "A learned potential's quench, last relaxed in r²SCAN+rVV10 by our DFT code.", "cubic_cell_side_angstrom": 14.577, "positions_angstrom": {"Ge": [[11.43, 2.13, 9.01], [7.51, 6.56, 14.12], [9.03, 13.71, 12.86], [2.81, 2.84, 7.05], [2.77, 3.09, 11.95], [4.58, 8.17, 5.05], [13.23, 10.96, 9.2], [11.99, 13.62, 0.68], [10.73, 2.5, 1.41], [10.33, 7.77, 4.42], [4.7, 5.9, 7.7], [2.85, 2.16, 4.05], [7.34, 8.47, 2.62], [1.13, 7.85, 3.17], [12.57, 13.85, 8.68], [0.32, 0.21, 2.48], [7.41, 1.3, 14.28], [0.05, 8.22, 10.84], [5.62, 5.57, 11.23], [10.09, 8.73, 0.55], [1.2, 9.98, 1.02], [12.94, 5.33, 9.48], [0.96, 4.26, 2.26], [9.85, 1.94, 5.95], [11.63, 6.49, 6.96]], "Se": [[11.96, 2.88, 13.91], [11.18, 6.87, 9.24], [12.74, 5.0, 14.19], [0.7, 4.85, 14.41], [7.62, 0.45, 3.92], [3.61, 12.38, 6.89], [1.02, 2.63, 5.48], [2.22, 8.47, 5.2], [2.53, 5.04, 7.89], [4.67, 1.69, 12.08], [11.48, 10.2, 10.61], [5.08, 11.27, 10.48], [7.39, 6.18, 1.93], [2.72, 11.55, 1.92], [0.11, 9.18, 8.68], [11.8, 10.22, 14.45], [14.37, 13.79, 0.37], [1.86, 9.0, 12.21], [11.43, 13.93, 13.0], [5.1, 1.86, 14.45], [9.75, 5.84, 5.7], [1.17, 2.65, 13.75], [11.07, 7.31, 2.21], [5.41, 5.96, 5.42], [8.17, 1.18, 12.03], [4.59, 2.15, 5.64], [5.12, 9.15, 2.98], [11.01, 4.11, 3.14], [2.94, 1.26, 8.83], [13.18, 1.3, 7.59], [12.53, 8.54, 11.91], [5.02, 12.43, 4.97], [7.2, 4.63, 12.74], [1.34, 2.19, 10.26], [5.75, 7.96, 11.35], [11.83, 2.73, 4.84], [8.15, 9.97, 0.98], [11.42, 11.6, 1.78], [6.27, 4.75, 9.09], [1.76, 13.68, 6.45], [5.67, 7.98, 13.69], [8.44, 2.98, 1.01], [9.67, 7.2, 13.36], [3.37, 12.58, 11.4], [4.2, 13.25, 13.48], [12.02, 11.93, 7.41], [6.93, 12.61, 9.91], [5.44, 9.39, 6.91], [8.62, 11.88, 11.35], [3.35, 5.39, 12.0], [7.94, 13.67, 0.39], [14.18, 9.63, 2.77], [4.19, 8.12, 8.44], [4.39, 11.34, 0.27], [9.67, 3.25, 7.98], [12.33, 3.43, 10.74], [14.37, 5.9, 3.5], [2.19, 7.8, 1.03], [11.15, 0.4, 2.42], [13.65, 13.69, 4.23], [12.2, 8.46, 5.73], [14.03, 2.46, 2.42], [3.26, 4.01, 2.55], [0.77, 10.72, 13.36], [7.09, 13.33, 5.66], [0.31, 5.89, 10.71], [7.9, 2.68, 4.83], [10.67, 0.07, 9.86], [9.9, 14.24, 6.01], [0.73, 12.18, 4.87], [8.44, 9.15, 4.6], [13.46, 4.99, 7.2], [5.72, 0.63, 2.65], [2.66, 0.15, 2.79], [14.28, 12.93, 10.05]]}}, "density": {"method": "The volume that VASP's r²SCAN+rVV10 gave after the learned potential's quench.", "known_error": "It was about 4% under the measured density in 32 chalcogenide glasses and films.", "g_per_cm3": 4.15}, "thermal_conductivity": {"method": "Calculated by the harmonic theory of Allen and Feldman, in r²SCAN+rVV10 without spin, by our plane-wave PAW DFT code. That relaxed the cell's atoms again at its volume, to 0.003 eV/Å, and found its force constants by perturbation theory, at 300 eV and Γ. They were interpolated to 4×4×4 wavevectors, with the long-ranged forces of the Born charges. A mode's diffusivity sums its couplings to the others by the heat flux, and we gave that sum's delta function a Gaussian's standard deviation of 0.39 meV, which is four spacings of the lower half of the modes. The modes have Bose–Einstein statistics, and the structure is frozen at every temperature. Anharmonicity, the long free paths of sound waves, any electrons' heat and a film's interfaces are left out.", "known_error": "It usually reads low, and it failed its check on changes. For about 35 chalcogenide glasses and films at room temperature, it gave a median of about 0.75 of the measured value, and 0.6 to 1.15 for eight in ten. Most bulk selenides read about 0.7, as did Ge₂Sb₂Te₅, the best-measured film, while one laboratory's films and two Te-rich glasses mostly read high. It followed the changes among bulk Ge–Ga–Se glasses, but among like tellurides it did worse than assuming none. Other temperatures are unchecked, and many such glasses soften or crystallise below 600 K.", "at_300_k_w_per_m_k": 0.146, "along_x_y_and_z_at_300_k_w_per_m_k": [0.136, 0.144, 0.158], "by_temperature_w_per_m_k": {"100 K": 0.129, "150 K": 0.138, "200 K": 0.142, "250 K": 0.145, "300 K": 0.146, "400 K": 0.147, "500 K": 0.148, "600 K": 0.148}}, "dielectric_response": {"method": "Perturbation theory in r²SCAN+rVV10 by our DFT code, on one shifted k-point, with the ions' part from the harmonic modes at Γ. One soft mode can dominate that part in a cell.", "known_error": "These weren't checked against measurements, and defect levels in a quenched cell's gap can inflate them. In 99 chalcogenide cells the electronic constant was a median 6% above that of a method in VASP, and the static one 9%.", "electronic_dielectric_constant": 6.36, "static_dielectric_constant": 8.5, "mean_born_charges_e": {"Ge": 2.4, "Se": -0.8}}, "run_times": ["r²SCAN+rVV10 relaxation, perturbation theory with a field and Allen–Feldman sums in our DFT code (100 atoms): 984 s on 16 vCPUs (AMD EPYC)."]}